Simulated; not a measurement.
{"formula": "ScGaAl", "space_group": "P6_3/mmc", "property": "optical response and colour of a metal", "method": {"name": "r²SCAN", "program": "dft", "known_error": "In our tests on 21 metals, its reflectance near 633 nm missed the measured one by 4 percentage points in the median, but by 19 to 28 in copper, TiN and AuAl₂, and in an earlier test by 38 in VN."}, "notes": ["The spectrum is that of independent particles, without local fields or spin–orbit coupling. The free electrons' damping isn't calculated, but taken as 0.1 eV. The transitions between bands are smeared by 0.1 eV, and their lifetimes, which would smooth peaks and dips, are left out.", "A reflectance is a flat surface's at normal incidence, and the colour is that of its mirror reflection in daylight. They and ε are means over polarisations. The film is free-standing and has that mean ε, and the sunlight is AM1.5G. The sphere is far smaller than the wavelength, and a value for a range is a mean over photon energy. The dip is the lowest clear local minimum from 390 to 750 nm, and its place is only rough.", "The lowest plasmon is taken as the first energy at which ε₁ rises through zero with an ε₂ under 2, or under 5 if that zero is sharp. The strongest peak of energy loss can lie far higher. Over 8 eV ε₁ often grazes zero, so the plasmon can be many eV wide, and another zero could have counted. Its energy hasn't been tested against measurement."], "values": {"unscreened_plasma_energy_of_free_electrons_eV": 4.66, "least_unscreened_plasma_energy_over_polarisations_eV": 3.89, "polarisation_of_plasmon_and_onset": "along c", "lowest_plasmon_eV": 15.05, "interband_onset_eV": null, "reflectance_percent": {"450 nm": 52, "550 nm": 49, "633 nm": 55, "650 nm": 56}, "permittivity_at_633_nm": {"ε1": -0.78, "ε2": 20}, "dip_in_reflectance": {"wavelength_nm": 500, "reflectance_percent": 47}, "interband_ε2": {"0.5 eV": 22, "0.75 eV": 23, "1 eV": 31, "1.25 eV": 31, "1.5 eV": 27, "2 eV": 19, "3 eV": 19, "5 eV": 9.7}, "plasmonic_quality_−ε1/ε2_at_633_nm": 0.04, "colour_CIELAB": {"L*": 76, "a*": 6, "b*": -2, "C*": 6}, "sunlight_absorbed_by_an_opaque_piece_percent": 43, "daylight_through_a_10_nm_film_percent": 25, "width_of_hyperbolic_range_eV": 0.0, "absorption_of_a_small_sphere_in_water_um2_per_um3": {"400 to 700 nm": 12, "700 to 1350 nm": 4.6}, "mean_interband_ε2_from_800_to_2500_nm": 27}, "structure": {"cell": {"a": 4.36, "c": 6.443}, "sites": [["Sc", "2a", 0, 0, 0], ["Ga", "2c", "1/3", "2/3", 0.25], ["Al", "2d", "1/3", "2/3", 0.75]], "relaxed_in": "r²SCAN", "starting_structure": "a calculated one from the Alexandria database"}, "ground_state": {"method": "r²SCAN", "program": "dft", "energy_above_hull_meV_per_atom": 18, "magnetic_order": "none"}, "notes_on_the_results": {"notes": ["The free electrons' plasma energy is 4.66 eV (3.9 across c and 5.9 along c). The plasmon is given for light polarised along c, where the crystal conducts best. That polarisation's ε₁ first rises through zero at 2.18 eV, but with an ε₂ of 14 that is too damped to count as a plasmon. The lowest zero that is sharp, or has little loss, is the plasmon at 15.05 eV.", "Up to 8 eV, the mean ε₂ of the transitions between bands has local peaks of 32 at 1.1 eV and 21 at 2.8 eV. For light polarised along c, the ε₂ of the transitions between bands is already over 1 at 0.3 eV, the lowest energy that is looked at, so no onset is given. A clear window, in which it stays under 1 just above the plasmon, is looked for only where the plasmon lies under 5 eV.", "At 633 nm, by axis, ε is 0.62 + 23i across c and −3.6 + 16i along c.", "The absorption of a small sphere of it in water has no strong, clear peak between 0.5 and 5 eV, but rises to 47 μm² per μm³ by 5 eV. The sphere's plasmon needs ε₁ near −3.5 and a small ε₂.", "From 0.67 eV to 2.18 eV, ε₁ is negative for one polarisation and positive for another, and that is the widest of several such stretches. But to count as hyperbolic it has to be larger in size than ε₂ in both, and no such range is 0.05 eV wide. Within that stretch it comes nearest at 0.85 eV, where ε is 9.5 + 32i across c and −8.2 + 25i along c.", "The remaining notes are on the crystal's structure and ground state.", "Another structure of this formula, one from Alexandria in space group Pnma, lies 13 meV per atom below the crystal."]}, "run_times": {"this_property": ["r²SCAN single point with independent-particle optics (6 atoms, 700 k-points, 70 bands, k·p interpolation between the k-points): 20 s on 4 vCPUs (AMD EPYC)."]}}